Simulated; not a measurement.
{"material": "FeB₄ on In₂AsP(001)", "family": "metallic compounds on III–V and II–VI semiconductors", "design": {"semiconductor": "In2AsP", "face": "(001)", "contact": "FeB4"}, "name": "FeB₄ on In₂AsP(001)", "semiconductor": "In2AsP", "semiconductor_face": "(001)", "contact": "FeB4", "contact_structure": "relaxed from COD 1512396", "contact_space_group": "Pnnm", "spin": "none, so any magnetic order is left out", "terminating_element": null, "segregated_element": null, "method": "Periodic cells of alternating semiconductor and contact, each with two interfaces and its own orientation of the contact, which takes the strain. The learned potential PET-MAD chose each cell's endings and arrangement. Our DFT code then relaxed all but the semiconductor's middle in r²SCAN (PAW, 480 eV). A barrier joins r²SCAN's Fermi level to the bulk's HSE06 band edges through the electrostatic potential in that middle, with spin–orbit coupling in the valence edge. It and the interface energy are means of the cell's two interfaces. The interface energy is against the bulk semiconductor and the strained contact, whose strain energy is the learned potential's, at the chemical potentials given, which are in the middle of any range that is left free, and against the pure element for any added atoms. That with no reservoir has each cell at the potentials that favour it least, of those that the two crystals allow with the difference between the two mixed elements held as given. A relaxation has settled once its forces are under 0.12 eV/Å and the next step promises under 0.03 eV, or once they are under 0.35 eV/Å and two steps have gained under 0.03 eV.", "check_against_measurements": {"summary": "This method failed its comparison with measurements on such contacts. Against 47 published barriers of cleanly laid contacts on III–V crystals, nearly all pure metals and two on an antimony-covered face, it was 0.30 eV off (root mean square), and 0.19 eV too low on average. The difference between two contacts on one crystal was 0.22 eV off, which is worse than the 0.17 eV of predicting none, though the difference between two semiconductors under one metal did beat that. These compounds, the ordered alloys and interface energies are unchecked. So these values are this method's, and aren't known to be a real contact's.", "properties": {}}, "notes": ["with one cell, the barrier is that of the arrangement found, and another search could give a different one", "arsenic's chemical potential is against its layers as r²SCAN relaxed them, which lie much further apart than in grey arsenic", "every interface is clean and at 0 K; the search lets the outer 3 to 4 Å of each crystal mix, which for a reactive metal can take up most or all of the contact, as that may be only 11 Å thick", "the search is short and can miss the lowest arrangement, and the barriers have no image lowering or band bending", "the k-mesh is shifted to leave out the zone's centre, so states at a band's very edge aren't sampled; a negative barrier means that the Fermi level lies in the band, and its size is rough", "VASP supplied the band edges' small steps from the k-mesh to the true extrema, and the spin–orbit shift", "the two mixed elements' chemical potentials differ as the energies of formation of InAs and InP do, or as nearly as the contact allows", "In₂AsP is an ordered crystal, which stands for the alloy with equal parts"], "caution": "Some of these results are doubtful; see the notes after them.", "electron_barrier_eV": 0.07, "hole_barrier_eV": 0.68, "hse06_band_gap_eV": 0.75, "interface_energy_J_per_m2": 2.01, "interface_energy_with_no_reservoir_J_per_m2": 2.47, "values_are": "means over the cells", "cells_without_a_result": 0, "barrier_standard_error_eV": 0.14, "barrier_standard_error_is": "from the 0.14 eV by which such a contact's cells usually scatter", "chemical_potentials_against_the_elements_eV": {"In": -0.37, "As": -0.39, "P": -0.37, "Fe": -0.23, "B": -0.06}, "cells": [{"contact_face": "(010)", "contact_strains_percent": [0.2, -0.2], "area_angstrom2": 54.1, "formula": "As15B80Fe27In27P16", "electron_barrier_eV": 0.07, "hole_barrier_eV": 0.68, "interface_energy_J_per_m2": 2.01, "rough_electron_barriers_at_the_semiconductors_upper_and_lower_faces_from_the_field_in_its_middle_eV": [0.13, 0.01], "k_mesh": [6, 4, 1], "largest_force_eV_per_angstrom": 0.113, "relaxation_settled": true, "thickest_mixed_layer_angstrom": 0.1, "contact_atoms": 107, "contact_atoms_over_3.6_angstrom_from_the_semiconductors": 65, "structure_from_the_learned_potential": {"lattice_angstrom": [[4.247, 4.248, 0.0], [-8.495, 4.248, 0.0], [-4.847, 0.37, 42.672]], "species": ["B", "B", "B", "B", "Fe", "Fe", "Fe", "Fe", "B", "B", "B", "B", "B", "B", "B", "B", "B", "B", "B", "B", "B", "B", "B", "B", "Fe", "Fe", "Fe", "Fe", "P", "P", "Fe", "Fe", "P", "In", "In", "In", "As", "As", "As", "In", "In", "In", "P", "P", "P", "In", "In", "In", "As", "As", "As", "In", "In", "In", "P", "P", "P", "In", "In", "In", "As", "As", "As", "In", "In", "In", "P", "P", "P", "In", "In", "In", "As", "As", "As", "In", "In", "In", "P", "P", "P", "In", "In", "In", "As", "As", "As", "Fe", "P", "Fe", "Fe", "Fe", "Fe", "B", "B", "B", "B", "B", "B", "B", "B", "B", "B", "B", "B", "B", "B", "B", "B", "Fe", "Fe", "Fe", "Fe", "B", "B", "B", "B", "B", "B", "B", "B", "B", "B", "B", "B", "B", "B", "B", "B", "Fe", "Fe", "Fe", "Fe", "B", "B", "B", "B", "B", "B", "B", "B", "B", "B", "B", "B", "B", "B", "B", "B", "Fe", "Fe", "Fe", "Fe", "B", "B", "B", "B", "B", "B", "B", "B", "B", "B", "B", "B"], "cartesian_positions_angstrom": [[1.122, 2.319, -17.92], [3.231, 4.458, -17.887], [-4.2, 3.409, -17.871], [-2.096, 5.518, -17.867], [-5.305, 6.586, -17.246], [-2.066, 3.395, -17.179], [-7.37, 4.457, -17.204], [0.038, 5.519, -17.146], [-5.282, 4.48, -16.51], [-2.079, 1.283, -16.478], [-3.195, 6.598, -16.493], [0.032, 3.492, -16.405], [1.321, 2.104, -16.264], [3.503, 4.198, -16.231], [-3.945, 3.155, -16.203], [-1.857, 5.255, -16.182], [-1.265, 2.642, -15.502], [-4.616, 5.891, -15.488], [-6.637, 3.676, -15.408], [2.608, 2.941, -15.323], [0.83, 4.837, -15.265], [0.595, 0.732, -15.259], [-0.604, 6.132, -15.216], [-2.617, 3.89, -15.177], [-2.778, 5.901, -14.664], [-1.402, 0.774, -14.647], [-4.64, 4.037, -14.652], [0.625, 2.748, -14.616], [-5.563, 6.067, -13.702], [-1.572, 2.79, -13.608], [-3.574, 1.901, -13.671], [-6.937, 4.34, -13.569], [-1.383, 6.727, -13.342], [3.769, 3.988, -12.204], [0.054, 4.366, -12.002], [-3.867, 4.3, -12.074], [-6.32, 4.286, -10.808], [2.065, 4.164, -10.327], [-1.97, 4.308, -10.329], [-2.13, 6.532, -8.99], [-6.381, 6.208, -8.956], [-2.118, 2.124, -8.898], [-4.247, 2.124, -7.501], [-4.247, 6.372, -7.501], [0.0, 2.124, -7.501], [-4.247, 4.248, -6.048], [0.0, 0.0, -6.048], [0.0, 4.248, -6.048], [-6.371, 4.248, -4.501], [2.124, 4.248, -4.501], [-2.124, 4.248, -4.501], [-2.124, 6.372, -2.952], [-6.371, 6.372, -2.952], [-2.124, 2.124, -2.952], [-4.247, 2.124, -1.5], [-4.247, 6.372, -1.5], [0.0, 2.124, -1.5], [-4.247, 4.248, -0.047], [0.0, 0.0, -0.047], [0.0, 4.248, -0.047], [-6.371, 4.248, 1.5], [2.124, 4.248, 1.5], [-2.124, 4.248, 1.5], [-2.124, 6.372, 3.048], [-6.371, 6.372, 3.048], [-2.124, 2.124, 3.048], [-4.247, 2.124, 4.501], [-4.247, 6.372, 4.501], [0.0, 2.124, 4.501], [-4.247, 4.248, 5.954], [0.0, 0.0, 5.954], [0.0, 4.248, 5.954], [-6.371, 4.248, 7.501], [2.124, 4.248, 7.501], [-2.124, 4.248, 7.501], [-2.192, 6.359, 9.027], [-6.45, 6.388, 9.049], [-1.988, 2.131, 9.056], [-4.254, 2.138, 10.354], [0.064, 1.885, 10.602], [-4.312, 6.411, 10.566], [0.103, 4.187, 11.632], [-4.614, 4.234, 11.834], [-4.089, 7.776, 12.8], [-2.16, 3.949, 13.116], [2.28, 5.074, 13.498], [1.606, 1.743, 13.901], [-4.197, 3.095, 14.085], [-1.541, 5.874, 14.225], [-6.866, 3.619, 15.033], [-1.802, 2.63, 15.032], [-4.716, 5.87, 15.076], [0.536, 4.971, 15.08], [0.464, 2.734, 15.576], [2.605, 4.816, 15.613], [-4.861, 3.869, 15.745], [-2.71, 5.937, 15.805], [-4.61, 7.8, 15.785], [-1.385, 4.624, 15.861], [-6.648, 5.614, 15.858], [-3.584, 2.558, 15.917], [-0.839, 1.94, 16.557], [1.254, 4.032, 16.576], [-4.017, 5.143, 16.69], [-1.938, 7.277, 16.731], [-7.528, 4.335, 16.833], [-5.349, 6.469, 16.872], [-2.161, 3.262, 16.913], [-0.044, 5.369, 16.948], [1.034, 2.158, 17.562], [3.176, 4.288, 17.576], [-4.286, 3.262, 17.666], [-2.14, 5.368, 17.681], [-1.092, 2.184, 18.256], [1.026, 4.303, 18.267], [-4.257, 5.356, 18.35], [-6.369, 3.215, 18.374], [-0.254, 5.601, 18.589], [-7.683, 4.512, 18.533], [-2.376, 3.474, 18.571], [-5.558, 6.653, 18.544], [2.39, 5.07, 19.225], [-5.039, 4.019, 19.305], [0.268, 2.941, 19.23], [-2.916, 6.126, 19.307], [-3.732, 2.704, 19.57], [1.57, 1.636, 19.528], [-1.608, 4.818, 19.575], [3.692, 3.764, 19.535], [0.528, 4.806, 20.238], [-6.924, 3.763, 20.243], [-1.6, 2.684, 20.23], [-4.797, 5.887, 20.249], [2.652, 4.806, 20.892], [-4.781, 3.749, 20.947], [0.528, 2.682, 20.894], [-2.66, 5.871, 20.95], [-3.474, 2.438, 21.215], [-6.668, 5.636, 21.197], [-1.346, 4.562, 21.213], [-4.546, 7.759, 21.199], [1.31, 4.024, 21.877], [-1.894, 7.235, 21.905], [-0.817, 1.902, 21.874], [-4.019, 5.106, 21.907], [0.004, 5.33, 22.173], [-7.444, 4.286, 22.182], [-2.12, 3.209, 22.163], [-5.319, 6.407, 22.194], [-4.268, 3.227, 22.866], [1.051, 2.156, 22.848], [-2.137, 5.353, 22.859], [3.178, 4.278, 22.848], [1.04, 4.286, 23.529], [-6.385, 3.233, 23.565], [-1.087, 2.173, 23.52], [-4.27, 5.355, 23.568], [-0.26, 5.587, 23.822], [-7.69, 4.536, 23.839], [-2.388, 3.486, 23.802], [-5.573, 6.659, 23.858], [2.398, 5.061, 24.509], [-5.007, 3.998, 24.57], [0.264, 2.936, 24.52], [-2.916, 6.118, 24.544]]}, "structure_relaxed_in_r2scan": {"lattice_angstrom": [[4.247, 4.248, 0.0], [-8.495, 4.248, 0.0], [-4.818, 0.374, 42.643]], "species": ["B", "B", "B", "B", "Fe", "Fe", "Fe", "Fe", "B", "B", "B", "B", "B", "B", "B", "B", "B", "B", "B", "B", "B", "B", "B", "B", "Fe", "Fe", "Fe", "Fe", "P", "P", "Fe", "Fe", "P", "In", "In", "In", "As", "As", "As", "In", "In", "In", "P", "P", "P", "In", "In", "In", "As", "As", "As", "In", "In", "In", "P", "P", "P", "In", "In", "In", "As", "As", "As", "In", "In", "In", "P", "P", "P", "In", "In", "In", "As", "As", "As", "In", "In", "In", "P", "P", "P", "In", "In", "In", "As", "As", "As", "Fe", "P", "Fe", "Fe", "Fe", "Fe", "B", "B", "B", "B", "B", "B", "B", "B", "B", "B", "B", "B", "B", "B", "B", "B", "Fe", "Fe", "Fe", "Fe", "B", "B", "B", "B", "B", "B", "B", "B", "B", "B", "B", "B", "B", "B", "B", "B", "Fe", "Fe", "Fe", "Fe", "B", "B", "B", "B", "B", "B", "B", "B", "B", "B", "B", "B", "B", "B", "B", "B", "Fe", "Fe", "Fe", "Fe", "B", "B", "B", "B", "B", "B", "B", "B", "B", "B", "B", "B"], "cartesian_positions_angstrom": [[1.093, 2.319, -17.883], [3.206, 4.454, -17.862], [-4.221, 3.402, -17.851], [-2.116, 5.514, -17.853], [-5.326, 6.6, -17.216], [-2.103, 3.395, -17.174], [-7.423, 4.469, -17.197], [0.001, 5.539, -17.151], [-5.325, 4.495, -16.462], [-2.124, 1.289, -16.43], [-3.226, 6.609, -16.457], [0.009, 3.483, -16.378], [1.304, 2.106, -16.229], [3.471, 4.209, -16.202], [-3.983, 3.162, -16.173], [-1.887, 5.262, -16.172], [-1.293, 2.635, -15.472], [-4.626, 5.902, -15.433], [-6.673, 3.686, -15.388], [2.602, 2.94, -15.283], [0.783, 4.839, -15.252], [0.566, 0.741, -15.224], [-0.619, 6.107, -15.192], [-2.623, 3.897, -15.16], [-2.773, 5.901, -14.659], [-1.47, 0.72, -14.617], [-4.659, 4.053, -14.632], [0.642, 2.775, -14.576], [-5.63, 6.044, -13.657], [-1.568, 2.756, -13.588], [-3.582, 1.908, -13.687], [-6.993, 4.352, -13.559], [-1.39, 6.715, -13.316], [3.722, 3.976, -12.186], [0.13, 4.336, -12.046], [-3.791, 4.362, -12.138], [-6.305, 4.277, -10.851], [2.057, 4.178, -10.275], [-1.922, 4.293, -10.368], [-2.124, 6.526, -9.02], [-6.379, 6.185, -8.969], [-2.122, 2.148, -8.892], [-4.247, 2.124, -7.501], [-4.247, 6.372, -7.501], [0.0, 2.124, -7.501], [-4.247, 4.248, -6.048], [0.0, 0.0, -6.048], [0.0, 4.248, -6.048], [-6.371, 4.248, -4.501], [2.124, 4.248, -4.501], [-2.124, 4.248, -4.501], [-2.124, 6.372, -2.952], [-6.371, 6.372, -2.952], [-2.124, 2.124, -2.952], [-4.247, 2.124, -1.5], [-4.247, 6.372, -1.5], [0.0, 2.124, -1.5], [-4.247, 4.248, -0.047], [0.0, 0.0, -0.047], [0.0, 4.248, -0.047], [-6.371, 4.248, 1.5], [2.124, 4.248, 1.5], [-2.124, 4.248, 1.5], [-2.124, 6.372, 3.048], [-6.371, 6.372, 3.048], [-2.124, 2.124, 3.048], [-4.247, 2.124, 4.501], [-4.247, 6.372, 4.501], [0.0, 2.124, 4.501], [-4.247, 4.248, 5.954], [0.0, 0.0, 5.954], [0.0, 4.248, 5.954], [-6.371, 4.248, 7.501], [2.124, 4.248, 7.501], [-2.124, 4.248, 7.501], [-2.175, 6.354, 9.034], [-6.446, 6.386, 9.064], [-1.966, 2.132, 9.068], [-4.241, 2.078, 10.367], [0.073, 1.847, 10.621], [-4.292, 6.399, 10.57], [0.134, 4.137, 11.688], [-4.534, 4.2, 11.809], [-4.152, 7.604, 12.893], [-2.122, 3.936, 13.109], [2.293, 5.048, 13.534], [1.574, 1.706, 13.913], [-4.171, 3.115, 14.106], [-1.507, 5.888, 14.222], [-6.87, 3.606, 15.039], [-1.814, 2.632, 15.043], [-4.713, 5.876, 15.082], [0.514, 4.976, 15.077], [0.452, 2.731, 15.592], [2.601, 4.825, 15.618], [-4.857, 3.862, 15.741], [-2.708, 5.924, 15.781], [-4.622, 7.824, 15.746], [-1.392, 4.637, 15.849], [-6.636, 5.61, 15.864], [-3.585, 2.557, 15.916], [-0.846, 1.956, 16.549], [1.249, 4.032, 16.565], [-4.023, 5.148, 16.682], [-1.936, 7.271, 16.724], [-7.525, 4.326, 16.823], [-5.353, 6.481, 16.854], [-2.178, 3.281, 16.897], [-0.053, 5.381, 16.93], [1.022, 2.168, 17.587], [3.161, 4.307, 17.603], [-4.294, 3.274, 17.681], [-2.151, 5.386, 17.681], [-1.092, 2.182, 18.257], [1.031, 4.3, 18.265], [-4.257, 5.361, 18.347], [-6.373, 3.22, 18.368], [-0.251, 5.602, 18.569], [-7.694, 4.519, 18.516], [-2.375, 3.475, 18.551], [-5.56, 6.655, 18.52], [2.384, 5.081, 19.23], [-5.034, 4.018, 19.309], [0.27, 2.943, 19.236], [-2.914, 6.128, 19.306], [-3.715, 2.695, 19.541], [1.579, 1.631, 19.502], [-1.598, 4.813, 19.542], [3.696, 3.761, 19.511], [0.52, 4.819, 20.241], [-6.928, 3.78, 20.249], [-1.603, 2.702, 20.236], [-4.807, 5.901, 20.255], [2.624, 4.841, 20.903], [-4.817, 3.79, 20.964], [0.499, 2.719, 20.907], [-2.693, 5.911, 20.962], [-3.499, 2.47, 21.197], [-6.691, 5.66, 21.174], [-1.375, 4.593, 21.194], [-4.57, 7.787, 21.175], [1.285, 4.057, 21.892], [-1.917, 7.26, 21.921], [-0.841, 1.933, 21.889], [-4.042, 5.136, 21.924], [-0.032, 5.371, 22.152], [-7.477, 4.322, 22.16], [-2.152, 3.247, 22.148], [-5.35, 6.447, 22.166], [-4.273, 3.244, 22.86], [1.045, 2.175, 22.833], [-2.146, 5.366, 22.855], [3.164, 4.297, 22.84], [1.049, 4.284, 23.554], [-6.372, 3.222, 23.584], [-1.075, 2.17, 23.546], [-4.255, 5.351, 23.59], [-0.26, 5.596, 23.813], [-7.688, 4.538, 23.832], [-2.384, 3.484, 23.803], [-5.572, 6.665, 23.84], [2.402, 5.063, 24.529], [-5.015, 4.007, 24.581], [0.274, 2.934, 24.532], [-2.91, 6.117, 24.563]]}}], "notes_on_the_results": {"notes": ["in cell 1 the two interfaces together are rich in the semiconductor's anions, as the search could choose among a face's endings and add atoms; a real contact with fewer to draw on could have another barrier", "at electron barriers under 0.10 eV the Fermi level is inside r²SCAN's own conduction band, whose electrons may hold the barrier up", "the search could add or remove atoms at the chemical potentials given, as if from a reservoir, and the interface energy includes what that gained; had the two crystals been their only source, with pure elements left over or the alloy's proportions shifted, the same cells would give 2.47 J/m², or less if those elements reacted in turn", "along (001) this ordered alloy is a stack of pure planes, and the search tried only three of each face's four endings, so which parent compound's layer meets the contact, and a surplus of up to a plane, may come from that limit or from only a slight preference"]}, "run_times": ["structure search with the learned potential PET-MAD, 2 runs (165 to 265 atoms): 1,234 to 1,813 s each on 16 vCPUs (AMD EPYC).", "r²SCAN relaxation in our DFT code (165 atoms): 200 s on 16 vCPUs (AMD EPYC).", "r²SCAN single point in our DFT code (165 atoms): 927 s on 16 vCPUs (AMD EPYC)."]}